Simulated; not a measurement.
{"formula": "Ag3Sn4", "space_group": "C2/m", "property": "Mössbauer parameters", "of": {"nucleus": "119Sn"}, "method": {"name": "r²SCAN", "program": "dft", "known_error": "In our tests its isomer shifts missed 27 measured ones by 0.12 mm/s on average, and its splittings were typically a quarter off, and too large for tin(II)."}, "notes": ["The parameters are for atoms at rest. Velocities are for the γ ray of 23.87 keV. The splitting has the sign of eQVzz, for the excited level's tabulated quadrupole moment Q of −132 mb (Stone, IAEA, INDC(NDS)-0833, 2021). A site's number counts its element's sites in the structure's order.", "The isomer shift is against CaSnO₃ or SnO₂, from the density at the nucleus by a straight line that is fitted to the measured shifts of 27 sites. How well it ranks similar crystals hasn't been tested.", "Spin–orbit coupling is left out, which can move the gradients at and beside Sn. In our tests it moved some heavy elements' by next to nothing, and Bi's in Bi₂Se₃ by over half.", "The remaining notes are on the crystal's structure and ground state.", "r²SCAN puts grey tin, the reference for Sn, about 0.1 eV per atom too far below white tin, the metal (against the real difference in Mehl et al., arXiv:2010.07168). So a metal's formation energy can be about 0.1 eV too high for each Sn atom, as our fit to measured intermetallics also finds, with a wide scatter. That changes its energy above the hull only where elemental Sn is a competing phase."], "structure": {"cell": {"a": 13.237, "b": 4.437, "c": 5.873, "beta": 107.9}, "sites": [["Ag", "2a", 0, 0, 0], ["Ag", "4i", 0.2147, 0, 0.3364], ["Sn", "4i", 0.1752, 0, 0.8186], ["Sn", "4i", 0.4402, 0, 0.6772]], "relaxed_in": "r²SCAN", "starting_structure": "a calculated one from the Alexandria database"}, "values": {"sites": {"Sn1": {"isomer_shift_mm_per_s": 2.58, "quadrupole_splitting_mm_per_s": 0.47, "Vzz_1e21_V_per_m2": -5.61, "asymmetry": 0.16, "Vzz_axis": "at 13° to its shortest bond (to Ag)"}, "Sn2": {"isomer_shift_mm_per_s": 2.55, "quadrupole_splitting_mm_per_s": -0.55, "Vzz_1e21_V_per_m2": 6.64, "asymmetry": 0.02, "Vzz_axis": "towards a neighbouring Ag"}}, "mean_isomer_shift_mm_per_s": 2.57}, "ground_state": {"method": "r²SCAN", "program": "dft", "energy_above_hull_meV_per_atom": 108, "magnetic_order": "none"}, "notes_on_the_results": {"notes": ["By Löwdin's projections, Sn1's valence shell holds 1.70 s and 2.64 p electrons, of which the p orbital along the axis of Vzz holds 0.98 electrons, and the two across it 0.83 each on average; Sn2's valence shell holds 1.67 s and 2.66 p electrons, of which the p orbital along the axis of Vzz holds 0.86 electrons, and the two across it 0.90 each on average. These counts move charge from anions to cations, so they compare only between sites with like neighbours, and to about 0.03 electron. In our tests an imbalance of under 0.2 electron followed the gradient poorly. In a few test crystals an s electron was worth about +3.6 mm/s of shift, and a p electron −0.4."]}, "run_times": {"this_property": ["r²SCAN single point with electric field gradients, 2 runs (7 atoms): 15 s (1,296 k-points) and 27 s (2,646 k-points) on 16 vCPUs (AMD EPYC).", "r²SCAN single point (7 atoms, 576 k-points): 13 s on 16 vCPUs (AMD EPYC).", "Together these used 15 vCPU-minutes."]}}